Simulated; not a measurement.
{"formula": "CuMnInTe3", "space_group": "Cm", "property": "surface energy and band edges", "of": {"face": "(1 0 0)", "terminations": ["Mn, with Te at 0.10 Å beneath it as cut", "InTe, with CuTe at 2.18 Å beneath it as cut"]}, "method": {"name": "r²SCAN+rVV10 on a slab", "program": "dft"}, "notes": ["The cut breaks 3.7 In–Te (2.80 Å) and 3.7 Mn–Te (2.74 Å) bonds per nm², for the two new faces together.", "The slab's two sides differ, so its energy and stress are their means, and any pair of numbers is in the order of the terminations.", "The slab is bare and stoichiometric. A learned potential (PET-OMat) chose its cut.", "The values leave out spin–orbit coupling.", "The remaining notes are on the crystal's structure and ground state.", "Without a U, the gap in r²SCAN+rVV10 of a compound with moments on an open d shell can be several times too narrow.", "r²SCAN+rVV10 can choose the wrong magnetic order, or give one to a crystal that really has none."], "caution": "Some of these results are doubtful; see the notes after them.", "structure": {"cell": {"a": 14.604, "b": 4.397, "c": 6.221, "beta": 115.18}, "sites": [["Cu", "2a", 0, 0, 0], ["Mn", "2a", 0.3388, 0, 0.3271], ["In", "2a", 0.6647, 0, 0.6404], ["Te", "2a", 0.161, 0, 0.924], ["Te", "2a", 0.4959, 0, 0.2074], ["Te", "2a", 0.8464, 0, 0.5891]], "relaxed_in": "r²SCAN+rVV10", "starting_structure": "a calculated one from the Materials Project", "slab": {"atoms": 36, "thickness_A": 19.8, "surface_cell": {"a": 6.22, "b": 8.79, "gamma": 90.0}}}, "values": {"mean_surface_energy_J_per_m2": null, "ionisation_energy_eV": null, "electron_affinity_eV": null}, "ground_state": {"method": "r²SCAN+rVV10", "program": "dft", "energy_above_hull_meV_per_atom": 24, "magnetic_order": "antiferromagnetic"}, "notes_on_the_results": {"notes": ["As cut, the slab has an electric field inside, from a polar cut or from charge that passes between its sides, and it wasn't relaxed. Another termination of this face needn't have one. Such a field tilts a slab's levels, and makes its energy depend on its thickness. So its figures are unreliable, and none is given as a value."], "on_the_method": {"known_error": "None applies, since it gives no value."}}, "run_times": {"this_property": ["The learned potential PET-OMat, first guess at the structure, which DFT may not use (12 atoms): 6 s on 4 vCPUs (AMD EPYC).", "The learned potential PET-OMat, screening and relaxations of candidate slabs, 5 runs (at most 96 atoms): from 27 s (1 face) to 5.8 min (15 faces) on 16 vCPUs, summing to 9.9 min.", "r²SCAN+rVV10 relaxation in a fixed cell, 2 runs (3 k-points, spin-polarised, cell with vacuum): 3.5 min (60 atoms, 7 steps) and 8.0 min (96 atoms, 6 steps) on 16 vCPUs (Intel Xeon).", "r²SCAN+rVV10 single point, 30 runs (spin-polarised): from 14 s (12 atoms, 44 k-points) to 39 min (60 atoms, 35 k-points, cell with vacuum) on 16 vCPUs, summing to 2.7 h.", "r²SCAN+rVV10 single point with band energies, 2 runs (spin-polarised): 9 s (12 atoms, 24 k-points, bands at 1 k-point) and 14 min (96 atoms, 4 k-points, bands at 11 k-points, cell with vacuum) on 16 vCPUs (Intel Xeon).", "HSE06 single point with band energies (12 atoms, 24 k-points, bands at 5 k-points, spin-polarised): 85 s on 16 vCPUs (Intel Xeon).", "HSE06 single point (60 atoms, 2 k-points, spin-polarised, cell with vacuum): 7.9 min on 16 vCPUs (Intel Xeon).", "Together these used 54 vCPU-hours.", "These runs were for 9 cuts of its faces together."]}}